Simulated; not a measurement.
{"material": "amorphous Si₀.₆Sc₀.₄O₁.₈ on Ge", "family": "amorphous insulators on silicon, germanium and other cubic channels", "design": {"channel": "Ge", "host": "Si", "guest": "Sc", "share": 0.4, "nitrogen": 0}, "what": "one periodic stack of amorphous Si₀.₆Sc₀.₄O₁.₈ and Ge(001), with two interfaces", "formula": "Sc20Ge88O106Si30", "method": "A stack is periodic, with two abrupt interfaces on Ge(001), and has no native oxide, interlayer, hydrogen or fixed charge. The insulator has just enough extra anions to take the electrons of the faces' cut bonds. The insulator was melted and quenched between the faces by the learned potential PET-MAD, with every mass set to 25 u, under restraints that keep the channel whole, its back bonds free of anions, the anions apart and the film unpolarised. Then r²SCAN relaxed it for up to about eight steps at one k-point, with the channel's inner planes held, and lined up the two sides by the potentials at their atoms. The insulator's edges are medians over 6 cells of the glass alone, which PET-MAD quenched and r²SCAN relaxed. They are from PBE0 with 1/ε∞ of exact exchange, in one snapshot of PET-MAD's zero-point and 300 K vibrations. The channel's edges are HSE06's at r²SCAN's lattice, with the valence edge raised as spin–orbit coupling raises r²SCAN's. The code is our DFT code, but for the channel's lattice and spin–orbit shift and the glass's ε∞, which are VASP's.", "check_against_measurements": {"summary": "This method failed its check, against internal photoemission from one group on 12 channels and photoemission from seven groups on silicon. Between channels, a change in the insulator's conduction edge over the channel's valence edge was 0.68 eV off (root mean square), where 0.5 was allowed and predicting no change gives 0.70. A change of insulator was 0.69 eV off for electrons, against 0.64, and 0.87 for holes, against 0.92. Without silica, both were about twice as far off as predicting no change. Against internal photoemission, the conduction edges of insulators other than silica lay 0.5 eV too low on silicon, on average, and 0.5 eV too high on germanium. Barriers for holes were 0.7 eV too high on average, and Al₂O₃'s and HfO₂'s on silicon 0.9 to 2.3 eV too high. Nine of the alloy channels weren't compared, SiGe among them. The channel's gap, which the barrier for electrons subtracts, is unchecked, as are the density, the permittivity and the bonds.", "properties": {}}, "caveats": ["The potential feels no long-range field, and it sets where the ions near the interface end up, and so the interface's dipole. Melting eight pairs again in r²SCAN moved their mean barriers by up to 0.7 eV, and the standard errors leave that out.", "A stack has a gap if r²SCAN gives it over 0.3 eV at its one k-point. The others are averaged in, and the mean is unsound if they are the majority.", "By our own rule, a cell is partly crystallised if its cations' strongest Bragg peak is over half a perfect crystal's. Glassy ones have 0.15 to 0.4 of it, and some lie between.", "The hybrid's gaps of these glasses can miss those of real films by about 2 eV either way. Silica's is 9.9 eV against a measured 8.9 (Afanas'ev and Stesmans, 2000)."], "this_stack": {"electron_barrier_ev": 2.705, "hole_barrier_ev": 4.53, "r2scan_gap_at_one_k_point_ev": 0.659}, "mean_of_all_stacks": {"electron_barrier_ev": 3.606, "hole_barrier_ev": 3.629, "percent_with_a_gap": 90.0}, "partly_crystallised": false, "strongest_bragg_peak_of_the_cations": 0.212, "mean_atom_of_the_channel_faces": {"bonds_to_insulator_anions": 2.062, "bonds_to_insulator_cations": 0.0, "bonds_along_the_face": 0.0, "share_with_under_four_bonds": 0.0}, "largest_force_left_ev_angstrom": 0.112, "quench_ps": 13.8, "structure_from_learned_potential": {"lattice_angstrom": [[11.361, 0.0, 0.0], [0.0, 11.361, 0.0], [0.0, 0.0, 33.427]], "sites_fractional": [["Ge", 0.0291, 0.0446, 0.4271], ["Ge", 0.2458, 0.2407, 0.4146], ["Ge", 0.0542, 0.5219, 0.4261], ["Ge", 0.2576, 0.7365, 0.4287], ["Ge", 0.5136, 0.0397, 0.4318], ["Ge", 0.7416, 0.2259, 0.4165], ["Ge", 0.5572, 0.5134, 0.4363], ["Ge", 0.7473, 0.7417, 0.4264], ["Ge", 0.1336, 0.3833, 0.3769], ["Ge", 0.3844, 0.1214, 0.3787], ["Ge", 0.1322, 0.876, 0.3886], ["Ge", 0.3938, 0.6161, 0.3888], ["Ge", 0.6341, 0.3811, 0.3828], ["Ge", 0.8836, 0.1188, 0.3774], ["Ge", 0.6192, 0.8788, 0.3886], ["Ge", 0.8869, 0.6227, 0.3871], ["Ge", 0.0025, 0.2555, 0.3383], ["Ge", 0.2509, 0.9966, 0.3409], ["Ge", 0.0031, 0.7542, 0.3434], ["Ge", 0.2642, 0.5079, 0.3398], ["Ge", 0.5047, 0.2567, 0.34], ["Ge", 0.7469, 0.9926, 0.3409], ["Ge", 0.5018, 0.7518, 0.3433], ["Ge", 0.7597, 0.5047, 0.3412], ["Ge", 0.125, 0.125, 0.2974], ["Ge", 0.375, 0.375, 0.2974], ["Ge", 0.125, 0.625, 0.2974], ["Ge", 0.375, 0.875, 0.2974], ["Ge", 0.625, 0.125, 0.2974], ["Ge", 0.875, 0.375, 0.2974], ["Ge", 0.625, 0.625, 0.2974], ["Ge", 0.875, 0.875, 0.2974], ["Ge", 0.0, 0.0, 0.2549], ["Ge", 0.25, 0.25, 0.2549], ["Ge", 0.0, 0.5, 0.2549], ["Ge", 0.25, 0.75, 0.2549], ["Ge", 0.5, 0.0, 0.2549], ["Ge", 0.75, 0.25, 0.2549], ["Ge", 0.5, 0.5, 0.2549], ["Ge", 0.75, 0.75, 0.2549], ["Ge", 0.125, 0.375, 0.2124], ["Ge", 0.375, 0.125, 0.2124], ["Ge", 0.125, 0.875, 0.2124], ["Ge", 0.375, 0.625, 0.2124], ["Ge", 0.625, 0.375, 0.2124], ["Ge", 0.875, 0.125, 0.2124], ["Ge", 0.625, 0.875, 0.2124], ["Ge", 0.875, 0.625, 0.2124], ["Ge", 0.0, 0.25, 0.1699], ["Ge", 0.25, 0.0, 0.1699], ["Ge", 0.0, 0.75, 0.1699], ["Ge", 0.25, 0.5, 0.1699], ["Ge", 0.5, 0.25, 0.1699], ["Ge", 0.75, 0.0, 0.1699], ["Ge", 0.5, 0.75, 0.1699], ["Ge", 0.75, 0.5, 0.1699], ["Ge", 0.125, 0.125, 0.1275], ["Ge", 0.375, 0.375, 0.1275], ["Ge", 0.125, 0.625, 0.1275], ["Ge", 0.375, 0.875, 0.1275], ["Ge", 0.625, 0.125, 0.1275], ["Ge", 0.875, 0.375, 0.1275], ["Ge", 0.625, 0.625, 0.1275], ["Ge", 0.875, 0.875, 0.1275], ["Ge", 0.0056, 0.9965, 0.0853], ["Ge", 0.2449, 0.2542, 0.0838], ["Ge", 0.9907, 0.5099, 0.0846], ["Ge", 0.2528, 0.7481, 0.0818], ["Ge", 0.4978, 0.0056, 0.0852], ["Ge", 0.7443, 0.2522, 0.0853], ["Ge", 0.5003, 0.5043, 0.0847], ["Ge", 0.7452, 0.7489, 0.0825], ["Ge", 0.1195, 0.3912, 0.0441], ["Ge", 0.3729, 0.1277, 0.0422], ["Ge", 0.1262, 0.8749, 0.0392], ["Ge", 0.3876, 0.6305, 0.038], ["Ge", 0.64, 0.3977, 0.0425], ["Ge", 0.8772, 0.1245, 0.0481], ["Ge", 0.6261, 0.8882, 0.043], ["Ge", 0.8568, 0.6133, 0.0366], ["Ge", 0.9786, 0.2688, 0.009], ["Ge", 0.268, 0.9878, 0.9962], ["Ge", 0.9767, 0.76, 0.0014], ["Ge", 0.2665, 0.489, 0.9993], ["Ge", 0.4854, 0.286, 0.0077], ["Ge", 0.7793, 0.9879, 0.0031], ["Ge", 0.4916, 0.7901, 0.9972], ["Ge", 0.7715, 0.4658, 0.9779], ["Sc", 0.3549, 0.2027, 0.5005], ["O", 0.0212, 0.6649, 0.8301], ["Si", 0.6019, 0.3025, 0.6599], ["Si", 0.6554, 0.0905, 0.7107], ["O", 0.7844, 0.0701, 0.8751], ["Sc", 0.0638, 0.1477, 0.9209], ["O", 0.5085, 0.7266, 0.533], ["O", 0.4415, 0.6524, 0.605], ["O", 0.3342, 0.804, 0.4664], ["Si", 0.1964, 0.3515, 0.707], ["O", 0.9171, 0.4294, 0.855], ["Sc", 0.4284, 0.0966, 0.7767], ["Si", 0.9357, 0.4291, 0.9042], ["O", 0.2282, 0.5645, 0.9537], ["Sc", 0.578, 0.2642, 0.8421], ["O", 0.2407, 0.9903, 0.6831], ["O", 0.8529, 0.6859, 0.7412], ["O", 0.788, 0.7805, 0.6705], ["O", 0.7573, 0.4707, 0.7774], ["O", 0.0963, 0.7245, 0.5739], ["O", 0.9107, 0.5836, 0.6729], ["O", 0.2516, 0.4397, 0.8253], ["O", 0.6842, 0.359, 0.5478], ["Si", 0.5506, 0.3898, 0.5274], ["O", 0.5242, 0.9691, 0.5598], ["Sc", 0.8655, 0.6021, 0.7904], ["O", 0.0693, 0.1928, 0.6037], ["O", 0.9171, 0.3909, 0.7155], ["Sc", 0.0826, 0.4971, 0.8363], ["O", 0.3818, 0.0244, 0.6304], ["Si", 0.7401, 0.2275, 0.5587], ["O", 0.1123, 0.3069, 0.7437], ["Si", 0.6654, 0.9745, 0.5684], ["O", 0.5605, 0.7965, 0.6546], ["O", 0.7217, 0.2131, 0.8182], ["Si", 0.3486, 0.8445, 0.8154], ["O", 0.0628, 0.5057, 0.9041], ["O", 0.5165, 0.0991, 0.7241], ["Sc", 0.8616, 0.2351, 0.8548], ["O", 0.6353, 0.1375, 0.4418], ["Sc", 0.0921, 0.1003, 0.6637], ["O", 0.4379, 0.0398, 0.4786], ["O", 0.7394, 0.0491, 0.9564], ["O", 0.4901, 0.4955, 0.551], ["O", 0.1459, 0.1428, 0.4419], ["Si", 0.9764, 0.4578, 0.6772], ["Si", 0.5281, 0.6285, 0.5665], ["O", 0.9516, 0.0154, 0.9267], ["Sc", 0.3219, 0.3115, 0.8616], ["Si", 0.0069, 0.629, 0.5509], ["Si", 0.0257, 0.0142, 0.8302], ["O", 0.9425, 0.2885, 0.9108], ["Sc", 0.7224, 0.0291, 0.8176], ["O", 0.6583, 0.1256, 0.5789], ["O", 0.046, 0.89, 0.8547], ["O", 0.9497, 0.3887, 0.6356], ["O", 0.5768, 0.7695, 0.9531], ["O", 0.2802, 0.8539, 0.5521], ["O", 0.3149, 0.3985, 0.7277], ["O", 0.3011, 0.135, 0.7406], ["O", 0.0044, 0.4815, 0.7822], ["O", 0.3491, 0.9293, 0.7762], ["O", 0.1595, 0.7052, 0.8911], ["O", 0.6722, 0.9779, 0.6826], ["Si", 0.4487, 0.7124, 0.6478], ["Sc", 0.3347, 0.2071, 0.9393], ["Sc", 0.9136, 0.1023, 0.7529], ["O", 0.5914, 0.7379, 0.8766], ["Si", 0.1097, 0.7641, 0.8495], ["Si", 0.464, 0.0212, 0.8703], ["O", 0.5246, 0.2371, 0.9569], ["O", 0.6647, 0.6397, 0.8101], ["O", 0.2416, 0.0619, 0.9502], ["O", 0.4058, 0.2559, 0.8079], ["Sc", 0.4559, 0.1222, 0.5843], ["O", 0.6635, 0.8674, 0.8147], ["O", 0.056, 0.4149, 0.4646], ["O", 0.0762, 0.5039, 0.5356], ["O", 0.7575, 0.8668, 0.9104], ["Si", 0.0868, 0.3826, 0.5103], ["O", 0.7387, 0.072, 0.7497], ["Sc", 0.3808, 0.4165, 0.7813], ["O", 0.4899, 0.2238, 0.6421], ["O", 0.5441, 0.9528, 0.9024], ["O", 0.5381, 0.0698, 0.8305], ["O", 0.869, 0.8655, 0.9885], ["O", 0.3324, 0.7948, 0.6532], ["O", 0.4547, 0.6142, 0.6833], ["Si", 0.8099, 0.6611, 0.6961], ["Si", 0.9851, 0.3596, 0.7571], ["O", 0.8282, 0.8364, 0.4565], ["O", 0.4593, 0.3631, 0.8965], ["O", 0.0646, 0.9549, 0.5451], ["O", 0.6859, 0.5874, 0.6954], ["O", 0.1508, 0.6301, 0.446], ["O", 0.5463, 0.4298, 0.8162], ["Si", 0.6836, 0.8652, 0.6539], ["O", 0.1986, 0.2981, 0.5213], ["O", 0.5454, 0.3974, 0.6916], ["Si", 0.9468, 0.2506, 0.6221], ["Sc", 0.1969, 0.0004, 0.7455], ["O", 0.9284, 0.2548, 0.7829], ["O", 0.9018, 0.0086, 0.8041], ["O", 0.6569, 0.6285, 0.4498], ["Si", 0.1489, 0.8576, 0.5686], ["O", 0.6817, 0.2111, 0.6869], ["Sc", 0.4136, 0.8632, 0.5165], ["O", 0.0183, 0.1314, 0.8577], ["O", 0.34, 0.2948, 0.4514], ["O", 0.2125, 0.2645, 0.903], ["Si", 0.5561, 0.5341, 0.7032], ["Si", 0.5935, 0.754, 0.8285], ["O", 0.353, 0.3597, 0.9839], ["Sc", 0.899, 0.875, 0.5086], ["O", 0.8471, 0.2755, 0.4532], ["O", 0.9095, 0.5745, 0.5802], ["O", 0.0405, 0.0422, 0.7178], ["O", 0.4825, 0.2654, 0.5359], ["O", 0.1649, 0.9235, 0.6151], ["O", 0.9514, 0.7117, 0.5164], ["O", 0.2242, 0.7755, 0.8199], ["O", 0.85, 0.5043, 0.9326], ["O", 0.1271, 0.0271, 0.7975], ["O", 0.8467, 0.3333, 0.9891], ["Si", 0.6188, 0.832, 0.9119], ["Si", 0.8953, 0.1955, 0.4895], ["O", 0.6737, 0.2918, 0.8922], ["O", 0.4565, 0.7501, 0.8128], ["Si", 0.8147, 0.0, 0.9169], ["O", 0.0305, 0.6938, 0.9562], ["O", 0.4092, 0.1423, 0.8868], ["O", 0.9318, 0.168, 0.6608], ["O", 0.7854, 0.1678, 0.5182], ["O", 0.2155, 0.2388, 0.6759], ["O", 0.8503, 0.2572, 0.5869], ["O", 0.1188, 0.4549, 0.6843], ["O", 0.561, 0.4224, 0.4803], ["O", 0.5311, 0.5339, 0.7524], ["O", 0.6807, 0.3733, 0.6293], ["Sc", 0.373, 0.1386, 0.6826], ["Sc", 0.1297, 0.1396, 0.5504], ["Si", 0.1201, 0.6211, 0.9286], ["O", 0.7575, 0.9347, 0.5358], ["O", 0.9904, 0.2668, 0.5177], ["Si", 0.2853, 0.9235, 0.6421], ["O", 0.708, 0.9141, 0.6098], ["O", 0.3744, 0.8811, 0.9805], ["O", 0.6601, 0.6129, 0.5836], ["O", 0.3013, 0.1145, 0.553], ["Sc", 0.7692, 0.4892, 0.5944], ["O", 0.3648, 0.93, 0.854], ["Si", 0.6288, 0.5127, 0.7891], ["O", 0.631, 0.4428, 0.9526], ["O", 0.0767, 0.2073, 0.9759], ["O", 0.9498, 0.0645, 0.4762], ["Si", 0.5781, 0.3388, 0.9242]]}, "structure_after_r2scan": {"lattice_angstrom": [[11.361, 0.0, 0.0], [0.0, 11.361, 0.0], [0.0, 0.0, 33.427]], "sites_fractional": [["Ge", 0.0275, 0.045, 0.4257], ["Ge", 0.2433, 0.2415, 0.4128], ["Ge", 0.0447, 0.519, 0.4248], ["Ge", 0.2463, 0.7334, 0.4283], ["Ge", 0.5084, 0.0366, 0.4297], ["Ge", 0.7348, 0.2237, 0.4154], ["Ge", 0.5509, 0.5118, 0.4338], ["Ge", 0.7415, 0.7385, 0.4256], ["Ge", 0.1288, 0.3836, 0.3767], ["Ge", 0.3803, 0.1214, 0.3774], ["Ge", 0.1288, 0.8747, 0.3883], ["Ge", 0.3871, 0.6174, 0.3892], ["Ge", 0.6308, 0.3801, 0.3821], ["Ge", 0.8798, 0.1186, 0.3772], ["Ge", 0.6162, 0.8762, 0.3885], ["Ge", 0.8813, 0.6225, 0.3866], ["Ge", 0.0004, 0.2538, 0.338], ["Ge", 0.2479, 0.995, 0.3399], ["Ge", 0.0011, 0.7527, 0.3426], ["Ge", 0.262, 0.5063, 0.3394], ["Ge", 0.5032, 0.2554, 0.339], ["Ge", 0.7449, 0.9905, 0.3404], ["Ge", 0.4993, 0.7499, 0.3426], ["Ge", 0.7576, 0.5031, 0.3403], ["Ge", 0.125, 0.125, 0.2974], ["Ge", 0.375, 0.375, 0.2974], ["Ge", 0.125, 0.625, 0.2974], ["Ge", 0.375, 0.875, 0.2974], ["Ge", 0.625, 0.125, 0.2974], ["Ge", 0.875, 0.375, 0.2974], ["Ge", 0.625, 0.625, 0.2974], ["Ge", 0.875, 0.875, 0.2974], ["Ge", 0.0, 0.0, 0.2549], ["Ge", 0.25, 0.25, 0.2549], ["Ge", 0.0, 0.5, 0.2549], ["Ge", 0.25, 0.75, 0.2549], ["Ge", 0.5, 0.0, 0.2549], ["Ge", 0.75, 0.25, 0.2549], ["Ge", 0.5, 0.5, 0.2549], ["Ge", 0.75, 0.75, 0.2549], ["Ge", 0.125, 0.375, 0.2124], ["Ge", 0.375, 0.125, 0.2124], ["Ge", 0.125, 0.875, 0.2124], ["Ge", 0.375, 0.625, 0.2124], ["Ge", 0.625, 0.375, 0.2124], ["Ge", 0.875, 0.125, 0.2124], ["Ge", 0.625, 0.875, 0.2124], ["Ge", 0.875, 0.625, 0.2124], ["Ge", 0.0, 0.25, 0.1699], ["Ge", 0.25, 0.0, 0.1699], ["Ge", 0.0, 0.75, 0.1699], ["Ge", 0.25, 0.5, 0.1699], ["Ge", 0.5, 0.25, 0.1699], ["Ge", 0.75, 0.0, 0.1699], ["Ge", 0.5, 0.75, 0.1699], ["Ge", 0.75, 0.5, 0.1699], ["Ge", 0.125, 0.125, 0.1275], ["Ge", 0.375, 0.375, 0.1275], ["Ge", 0.125, 0.625, 0.1275], ["Ge", 0.375, 0.875, 0.1275], ["Ge", 0.625, 0.125, 0.1275], ["Ge", 0.875, 0.375, 0.1275], ["Ge", 0.625, 0.625, 0.1275], ["Ge", 0.875, 0.875, 0.1275], ["Ge", 0.0045, 0.9956, 0.0855], ["Ge", 0.2441, 0.2541, 0.0845], ["Ge", 0.9893, 0.5103, 0.0851], ["Ge", 0.2517, 0.7473, 0.0822], ["Ge", 0.4972, 0.0047, 0.0855], ["Ge", 0.7458, 0.25, 0.0851], ["Ge", 0.5001, 0.5038, 0.0842], ["Ge", 0.7465, 0.7463, 0.0829], ["Ge", 0.1149, 0.3876, 0.045], ["Ge", 0.3659, 0.1225, 0.0425], ["Ge", 0.1213, 0.8696, 0.0394], ["Ge", 0.3821, 0.6262, 0.0374], ["Ge", 0.63, 0.3858, 0.0413], ["Ge", 0.8752, 0.1198, 0.0466], ["Ge", 0.6229, 0.8825, 0.0434], ["Ge", 0.8533, 0.6088, 0.0362], ["Ge", 0.9765, 0.2667, 0.0087], ["Ge", 0.263, 0.9801, 0.9979], ["Ge", 0.9709, 0.7553, 0.0018], ["Ge", 0.2578, 0.4844, 0.9997], ["Ge", 0.4734, 0.2773, 0.0071], ["Ge", 0.7739, 0.9803, 0.0032], ["Ge", 0.4862, 0.7852, 0.9982], ["Ge", 0.7545, 0.4539, 0.9805], ["Sc", 0.3446, 0.1908, 0.497], ["O", 0.0054, 0.6544, 0.8287], ["Si", 0.5878, 0.2871, 0.6586], ["Si", 0.6471, 0.078, 0.7113], ["O", 0.7652, 0.0672, 0.8752], ["Sc", 0.045, 0.1444, 0.9199], ["O", 0.4952, 0.7175, 0.531], ["O", 0.4364, 0.6354, 0.6026], ["O", 0.3127, 0.7978, 0.469], ["Si", 0.1776, 0.3277, 0.7072], ["O", 0.8946, 0.4274, 0.8551], ["Sc", 0.4144, 0.088, 0.7766], ["Si", 0.9131, 0.4232, 0.9045], ["O", 0.2146, 0.5525, 0.9531], ["Sc", 0.5587, 0.2581, 0.8421], ["O", 0.2366, 0.9709, 0.6838], ["O", 0.8363, 0.6678, 0.7413], ["O", 0.775, 0.7632, 0.6697], ["O", 0.7365, 0.4575, 0.7783], ["O", 0.0833, 0.7145, 0.5757], ["O", 0.8962, 0.564, 0.6738], ["O", 0.2314, 0.427, 0.8251], ["O", 0.6722, 0.3465, 0.5445], ["Si", 0.54, 0.3786, 0.5232], ["O", 0.5121, 0.9587, 0.5598], ["Sc", 0.8491, 0.5841, 0.7908], ["O", 0.0575, 0.1828, 0.5996], ["O", 0.8987, 0.3704, 0.7169], ["Sc", 0.0656, 0.4865, 0.8374], ["O", 0.3669, 0.0128, 0.6288], ["Si", 0.7285, 0.2163, 0.5563], ["O", 0.0921, 0.2813, 0.7436], ["Si", 0.6528, 0.9649, 0.5696], ["O", 0.5481, 0.7792, 0.654], ["O", 0.7005, 0.2047, 0.8176], ["Si", 0.3318, 0.8345, 0.816], ["O", 0.043, 0.4961, 0.9048], ["O", 0.5079, 0.0924, 0.7252], ["Sc", 0.8441, 0.2278, 0.8527], ["O", 0.6279, 0.1356, 0.4404], ["Sc", 0.0767, 0.0736, 0.6592], ["O", 0.4304, 0.0313, 0.4762], ["O", 0.7246, 0.0411, 0.9571], ["O", 0.4775, 0.4847, 0.5462], ["O", 0.1463, 0.1403, 0.4404], ["Si", 0.9591, 0.4371, 0.6786], ["Si", 0.5183, 0.6152, 0.5628], ["O", 0.934, 0.0118, 0.926], ["Sc", 0.3043, 0.3, 0.8622], ["Si", 0.9963, 0.6164, 0.5526], ["Si", 0.0041, 0.0005, 0.8308], ["O", 0.9232, 0.2815, 0.9085], ["Sc", 0.7022, 0.0215, 0.8178], ["O", 0.6463, 0.1167, 0.5772], ["O", 0.0381, 0.8797, 0.8547], ["O", 0.9365, 0.3667, 0.6374], ["O", 0.5669, 0.763, 0.9531], ["O", 0.2699, 0.846, 0.5562], ["O", 0.2963, 0.3762, 0.7278], ["O", 0.2877, 0.1217, 0.74], ["O", 0.9886, 0.4622, 0.783], ["O", 0.3295, 0.9226, 0.7777], ["O", 0.1457, 0.6887, 0.8895], ["O", 0.6556, 0.9545, 0.6879], ["Si", 0.4378, 0.6946, 0.6455], ["Sc", 0.3129, 0.1993, 0.9416], ["Sc", 0.9158, 0.0773, 0.756], ["O", 0.5767, 0.7327, 0.8759], ["Si", 0.0955, 0.7508, 0.8487], ["Si", 0.4436, 0.0129, 0.8713], ["O", 0.5067, 0.2285, 0.9559], ["O", 0.6442, 0.6302, 0.8095], ["O", 0.2294, 0.0507, 0.9519], ["O", 0.3867, 0.2454, 0.8078], ["Sc", 0.4406, 0.1118, 0.5826], ["O", 0.6406, 0.8603, 0.8123], ["O", 0.0484, 0.4113, 0.4635], ["O", 0.0699, 0.4965, 0.5356], ["O", 0.7417, 0.863, 0.9091], ["Si", 0.0783, 0.3771, 0.5092], ["O", 0.7354, 0.0663, 0.7493], ["Sc", 0.3594, 0.4042, 0.7815], ["O", 0.4737, 0.2112, 0.6412], ["O", 0.5268, 0.9461, 0.9029], ["O", 0.5174, 0.0615, 0.8316], ["O", 0.8629, 0.8592, 0.9876], ["O", 0.3211, 0.7778, 0.6493], ["O", 0.4404, 0.5938, 0.6802], ["Si", 0.7947, 0.6436, 0.6958], ["Si", 0.9679, 0.3394, 0.7584], ["O", 0.8203, 0.83, 0.4578], ["O", 0.4424, 0.3548, 0.8955], ["O", 0.0529, 0.9422, 0.5452], ["O", 0.6706, 0.5709, 0.6943], ["O", 0.1371, 0.6296, 0.4447], ["O", 0.5239, 0.422, 0.8155], ["Si", 0.6695, 0.8511, 0.6555], ["O", 0.1883, 0.2885, 0.5188], ["O", 0.5345, 0.3783, 0.6925], ["Si", 0.9345, 0.234, 0.6192], ["Sc", 0.1833, 0.9871, 0.7435], ["O", 0.9126, 0.2366, 0.7856], ["O", 0.8764, 0.9881, 0.808], ["O", 0.6502, 0.6256, 0.4483], ["Si", 0.1357, 0.8475, 0.5699], ["O", 0.6702, 0.1907, 0.6826], ["Sc", 0.3988, 0.8544, 0.5171], ["O", 0.0041, 0.1198, 0.8569], ["O", 0.337, 0.2919, 0.4505], ["O", 0.194, 0.2552, 0.9028], ["Si", 0.5412, 0.5169, 0.7021], ["Si", 0.5754, 0.746, 0.8278], ["O", 0.3416, 0.3541, 0.9841], ["Sc", 0.8882, 0.8615, 0.5101], ["O", 0.8369, 0.2714, 0.4534], ["O", 0.9019, 0.5558, 0.5817], ["O", 0.029, 0.0254, 0.7138], ["O", 0.4714, 0.255, 0.5323], ["O", 0.1479, 0.9144, 0.617], ["O", 0.9382, 0.6987, 0.5185], ["O", 0.2081, 0.7634, 0.8186], ["O", 0.8301, 0.4963, 0.934], ["O", 0.083, 0.0185, 0.7909], ["O", 0.8435, 0.3264, 0.9885], ["Si", 0.6037, 0.8261, 0.9116], ["Si", 0.888, 0.1901, 0.4885], ["O", 0.6553, 0.2854, 0.8915], ["O", 0.4379, 0.7393, 0.8128], ["Si", 0.7967, 0.9963, 0.9167], ["O", 0.0213, 0.689, 0.9558], ["O", 0.3855, 0.1326, 0.8875], ["O", 0.9169, 0.1388, 0.6541], ["O", 0.7806, 0.1534, 0.5173], ["O", 0.1976, 0.2178, 0.6752], ["O", 0.8354, 0.2542, 0.5851], ["O", 0.1011, 0.435, 0.6864], ["O", 0.5574, 0.4139, 0.4767], ["O", 0.5138, 0.524, 0.751], ["O", 0.6606, 0.3632, 0.6276], ["Sc", 0.3597, 0.1252, 0.6821], ["Sc", 0.1178, 0.1314, 0.5466], ["Si", 0.1059, 0.61, 0.9286], ["O", 0.7479, 0.9219, 0.5386], ["O", 0.9788, 0.2648, 0.5172], ["Si", 0.2753, 0.9087, 0.6413], ["O", 0.6903, 0.9121, 0.6128], ["O", 0.3697, 0.8759, 0.9812], ["O", 0.6523, 0.5976, 0.5777], ["O", 0.2895, 0.1038, 0.5503], ["Sc", 0.7561, 0.4722, 0.5919], ["O", 0.3464, 0.9182, 0.8552], ["Si", 0.6081, 0.5038, 0.7886], ["O", 0.6133, 0.433, 0.9527], ["O", 0.0722, 0.2126, 0.9729], ["O", 0.9505, 0.0635, 0.4754], ["Si", 0.5603, 0.3316, 0.9239]]}, "definitions": "The barrier for holes is the channel's valence edge less the insulator's, and that for electrons is the insulator's conduction edge less the channel's. By our own rule, the glass's valence edge passes over one filled level for every 20 anions, which in oxides usually puts it 0.2 to 0.7 eV under the highest, and with nitrogen can put it further. Its conduction edge passes over up to as many empty levels that are spread over fewer than ten atoms.", "run_times": ["r²SCAN and HSE06 on the channel's crystal in our DFT code (8 atoms): 44 s on 16 vCPUs (Intel Xeon).", "melt, quench and vibrations of the glass with PET-MAD, 6 runs (112 atoms): 978 to 3,005 s each on 4 vCPUs (AMD EPYC, Intel Xeon).", "r²SCAN relaxation of the glass in our DFT code, 6 runs (112 atoms): 117 to 459 s each on 16 vCPUs (AMD EPYC).", "levels of the glass in our DFT code, once with HSE06 and twice with dielectric-dependent PBE0, 6 runs (112 atoms): 226 to 379 s each on 16 vCPUs (AMD EPYC, Intel Xeon).", "melt and quench of the insulator on the channel with PET-MAD, 10 runs (244 atoms): 617 to 1,587 s each on 16 vCPUs (AMD EPYC, Intel Xeon).", "r²SCAN relaxation of the stack in our DFT code, 10 runs (244 atoms): 232 to 1,167 s each on 16 vCPUs (AMD EPYC, Intel Xeon)."]}